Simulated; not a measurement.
{"subject": "A step of wet etching: the Si–N bond of SiF₃–NHSi(OH)₃, attacked in water by water, helped by H₃PO₄, with 3 further water molecules", "context": "The cluster is a free molecule that stands for one site of silicon nitride, with no lattice to hold it. The etchant is met in hot phosphoric acid. Clusters and etchants are crossed systematically, so this needn't be a workable etch, and one step's rate isn't a film's etch rate.", "cluster_smiles": "O[Si](O)(O)[NH:2][Si:1](F)(F)F", "etchant_smiles": "[OH2:3].OP(O)(O)=O", "numbered_atoms": "1 is the centre, 2 leaves it, and 3 or an atom like it attacks. Protons on N, O, S and halogens are free to move, so the names are of the starting forms.", "total_charge": 0, "method": {"search": "A learned potential (OrbMol-v2), with a correction for the solvent that we fitted to DFT, searched at random for the complexes, intermediates and saddles, with protons passing directly or by way of the other molecules. It kept only paths on which the named etchant breaks the named bond, though a water may bind the centre too, and which leave the cluster's other bonds whole. So an attack by another of the molecules, on another bond or on a capping group may be faster. Most of that search ran on a quicker network that we taught to copy the potential, which then refined the lowest. All structures are closed shells, so no path by way of radicals, or of the solid's own electrons and holes, was searched.", "structures_and_vibrations": "B3LYP-D4 in PySCF, in a C-PCM continuum of water with SMD's radii (but at least 2 Å for metals), then converged the lowest candidates, followed each saddle downhill to both its ends by relaxations in short steps, and gave the vibrations, by differences of its forces. Its basis is def2-SVP on H to F, and def2-TZVP on heavier atoms without the main groups' f functions, with diffuse functions on N, chalcogens and halogens. Every structure, vibration and energy here is from DFT or beyond. ", "energies": "Final energies are single points by PySCF, in the def2-TZVPD basis with density fitting, in SMD's continuum of water at 25 °C, with SMD18's radii for Br and I and at least 2 Å for each metal. Elements past Kr have def2's scalar-relativistic core potentials, and there is no other relativity, no spin–orbit coupling and no counterpoise correction. The second continuum is C-PCM, with 1.2 times the van der Waals radii (1.32 Å for H, and at least 2.4 Å for metals) and no surface tensions. The values in a vacuum are on the same structures. There most ions with two or more negative charges don't bind their last electrons, which only the basis holds in. CCSD(T) is a composite estimate of its basis limit in a vacuum, with ωB97M-V's solvation energy added: Hartree–Fock in quadruple zeta, MP2's correlation extrapolated from triple and quadruple zeta (both by PySCF), and Psi4's DLPNO-CCSD(T) less its local MP2 in triple zeta, with its normal cut-offs, but for a tight one on pairs and looser ones on triples. The bases are jun-cc-pV(n+d)Z for H, B to F and Al to Cl, cc-pwCVnZ for the d block, and aug-cc-pwCVnZ less its highest diffuse shell for the heavier p block, with core potentials from Cu on. The d block's outer cores and the heavier p block's d shells are correlated, and other cores are frozen. On 14 small reactions of ours, the local approximation was 0.014 eV (0.6% of their mean size) from canonical CCSD(T) on average, and at most 0.04 eV (3%), and bound every complex a little too weakly.", "charges_and_bond_orders": "Charges, Wiberg's bond orders (both in intrinsic atomic orbitals) and frontier levels are ωB97M-V's in SMD. Atoms are numbered by their lines in that point's own structure, and angles are in degrees.", "free_energies": "A free energy adds to each method's energy the zero-point and thermal terms of a rigid rotor and harmonic oscillator, with Grimme's free-rotor entropy for soft modes, at 1 mol/L. Each state is the lowest arrangement that was found for it, with no symmetry number or entropy of conformers, so values are for one bond. Changes of conformer and of hydrogen bonds, the moves of protons away from an intermediate's centre or within the reactants' and products' complexes, and a metal's uptake of water are all taken to be fast.", "barriers_and_rates": "The barrier is the largest rise in free energy along the path, from the separate reactants, their complex, or any intermediate that is reached before that rise's top. B3LYP-D4, with estimated thermal terms, judges which minima off the path are so reached. But where such a minimum seemed deep enough to raise the barrier, and its way in lay within about 30 kJ/mol of that top, ωB97M-V at 25 °C settles it for all methods. Every method's barrier is along the path that is lowest by ωB97M-V, which needn't be its own lowest. Rates are Eyring's, with no tunnelling or recrossing. The continuum is that of pure water at 25 °C at every temperature, which is a rough stand-in for a hot or concentrated bath, and its own entropy is counted in the energy. Bringing molecules together costs a gas's entropy here, so a barrier from the separate reactants probably grows too fast with temperature, by roughly 15 kJ/mol in 100 K, and these rates give no reliable activation energy."}, "known_errors": "These calculations missed their check against measurements, in every method. On 31 measured rates of molecules in water, ωB97M-V's barriers are 13 kJ/mol (17%) off on average, which is over a hundredfold in rate. It orders 49 of 53 clearly different pairs of molecules' rates rightly, but its differences are about as far off as the measured ones are large. Against 19 etch rates of Si, Ge and their compounds, each taken as one site's barrier, it's 27 kJ/mol (30%) off, and orders only 16 of 21 clear pairs rightly, so it doesn't predict selectivities. Its 22 activation energies are 30 kJ/mol (51%) too low on average. No molecule tested an oxidation, fluoride's attack on Si, or any bond of Si or Ge but Si–O, and nothing tested HfO₂, ZrO₂, a low-k film or any III–V compound but AlN. For Si–N bonds, ωB97M-V's barriers are 38 kJ/mol (40%) too low on average against six etch rates of silicon nitride, and they wrongly make it faster than silica in dilute HF. Water's own path also runs in such a bath, so a barrier above water's doesn't mean that this etchant slows the step. In our own tests, three new searches in place of the one, with an earlier and less thorough way of following them up, moved 102 barriers by 4 kJ/mol (6%) on average, 13 of them by over 10, and by at most 26. Converging and vibrating the structures again in a triple-zeta basis on every atom moved 21 smaller cases' barriers by 1.2 kJ/mol (1.4%) on average, and by at most 4. The forces leave out the grid's response. Adding it, on a finer grid, moved 34 structures' free energies by 0.3 kJ/mol on average (0.4% of a typical barrier), and by at most 3.", "separate_reactants": {"about": "The zero of every level is the cluster alone at 1 mol/L, and the etchant together with its waters at 1 mol/L, each in the continuum.", "cluster": {"centre": "Si6", "centre's_charge": 2.09, "centre's_neighbours": [{"atoms": "Si6–N5", "group": "NH(Si), which leaves", "length_ang": 1.672, "bond_order": 0.84, "charge": -1.24, "hydrogen_bonds_accepted": 0}, {"atoms": "Si6–F7", "group": "F", "length_ang": 1.592, "bond_order": 0.65, "charge": -0.57, "hydrogen_bonds_accepted": 0, "angle_from_the_leaving_atom": 115}, {"atoms": "Si6–F8", "group": "F", "length_ang": 1.592, "bond_order": 0.65, "charge": -0.57, "hydrogen_bonds_accepted": 0, "angle_from_the_leaving_atom": 114}, {"atoms": "Si6–F9", "group": "F", "length_ang": 1.59, "bond_order": 0.66, "charge": -0.57, "hydrogen_bonds_accepted": 0, "angle_from_the_leaving_atom": 110}], "highest_filled_eV": -10.99, "lowest_empty_eV": 0.519}, "etchant_with_its_waters": {"molecules": "H₃PO₄ + 4 H₂O", "highest_filled_eV": -11.133}}, "mechanism": "associative: the centre takes a new group, and the bond breaks afterwards", "lowest_path_found": [{"point": "the reactants' complex", "molecules": "Si₂H₄NO₃F₃ + H₃PO₄ + 4 H₂O", "free_energy_at_25_C_kJ_per_mol": {"ωB97M-V": 16.8, "PBE0-D3(BJ)": 10.5, "r²SCAN-D4": 8.1, "LC-ωPBE-D3(BJ)": 16.5, "ωB97M-V in C-PCM": 19.4}, "energy_without_thermal_terms_by_ωB97M-V_kJ_per_mol": -49.9, "centre": "Si6", "centre's_charge": 2.08, "centre's_neighbours": [{"atoms": "Si6–N5", "group": "NH(Si), which leaves", "length_ang": 1.667, "bond_order": 0.85, "charge": -1.25, "hydrogen_bonds_accepted": 0}, {"atoms": "Si6–F7", "group": "F", "length_ang": 1.593, "bond_order": 0.65, "charge": -0.57, "hydrogen_bonds_accepted": 0, "angle_from_the_leaving_atom": 113}, {"atoms": "Si6–F8", "group": "F", "length_ang": 1.592, "bond_order": 0.66, "charge": -0.57, "hydrogen_bonds_accepted": 0, "angle_from_the_leaving_atom": 111}, {"atoms": "Si6–F9", "group": "F", "length_ang": 1.594, "bond_order": 0.65, "charge": -0.57, "hydrogen_bonds_accepted": 0, "angle_from_the_leaving_atom": 116}]}, {"point": "saddle 1", "what": "Between the two ends of its descents, Si6–O15 forms.", "unstable_mode_per_cm": "113i", "that_mode_mostly_changes": ["Si6–O15"], "free_energy_at_25_C_kJ_per_mol": {"ωB97M-V": 26.3, "PBE0-D3(BJ)": 26.4, "r²SCAN-D4": 23.2, "LC-ωPBE-D3(BJ)": 28.5, "ωB97M-V in C-PCM": 34.2}, "energy_without_thermal_terms_by_ωB97M-V_kJ_per_mol": -44.1, "centre": "Si6", "centre's_charge": 2.01, "centre's_neighbours": [{"atoms": "Si6–N5", "group": "NH(Si), which leaves", "length_ang": 1.684, "bond_order": 0.83, "charge": -1.22, "hydrogen_bonds_accepted": 0}, {"atoms": "Si6–F7", "group": "F", "length_ang": 1.628, "bond_order": 0.59, "charge": -0.6, "hydrogen_bonds_accepted": 0, "angle_from_the_leaving_atom": 101}, {"atoms": "Si6–F8", "group": "F", "length_ang": 1.615, "bond_order": 0.61, "charge": -0.56, "hydrogen_bonds_accepted": 1, "angle_from_the_leaving_atom": 122}, {"atoms": "Si6–F9", "group": "F", "length_ang": 1.598, "bond_order": 0.64, "charge": -0.57, "hydrogen_bonds_accepted": 0, "angle_from_the_leaving_atom": 120}, {"atoms": "Si6–O15", "group": "O(P)", "length_ang": 2.326, "bond_order": 0.21, "charge": -1.02, "hydrogen_bonds_accepted": 0, "angle_from_the_leaving_atom": 83}]}, {"point": "intermediate 1", "what": "an adduct", "molecules": "Si₂H₇PNO₇F₃ + 4 H₂O", "free_energy_at_25_C_kJ_per_mol": {"ωB97M-V": 8.2, "PBE0-D3(BJ)": 5.4, "r²SCAN-D4": 1.4, "LC-ωPBE-D3(BJ)": 4.7, "ωB97M-V in C-PCM": 15.1}, "energy_without_thermal_terms_by_ωB97M-V_kJ_per_mol": -60.1, "centre": "Si6", "centre's_charge": 1.98, "centre's_neighbours": [{"atoms": "Si6–N5", "group": "NH(Si), which leaves", "length_ang": 1.716, "bond_order": 0.77, "charge": -1.21, "hydrogen_bonds_accepted": 0}, {"atoms": "Si6–F7", "group": "F", "length_ang": 1.681, "bond_order": 0.53, "charge": -0.63, "hydrogen_bonds_accepted": 0, "angle_from_the_leaving_atom": 93}, {"atoms": "Si6–F8", "group": "F", "length_ang": 1.649, "bond_order": 0.57, "charge": -0.58, "hydrogen_bonds_accepted": 1, "angle_from_the_leaving_atom": 124}, {"atoms": "Si6–F9", "group": "F", "length_ang": 1.626, "bond_order": 0.6, "charge": -0.6, "hydrogen_bonds_accepted": 0, "angle_from_the_leaving_atom": 122}, {"atoms": "Si6–O15", "group": "O(P)", "length_ang": 1.836, "bond_order": 0.46, "charge": -0.97, "hydrogen_bonds_accepted": 0, "angle_from_the_leaving_atom": 91}]}, {"point": "saddle 2", "what": "Between the two ends of its descents, H26 moves from O17 to N5.", "unstable_mode_per_cm": "570i", "that_mode_mostly_changes": ["N5–H26", "O17–H26"], "free_energy_at_25_C_kJ_per_mol": {"ωB97M-V": 25.9, "PBE0-D3(BJ)": 19.7, "r²SCAN-D4": 12.5, "LC-ωPBE-D3(BJ)": 19.4, "ωB97M-V in C-PCM": 34.7}, "energy_without_thermal_terms_by_ωB97M-V_kJ_per_mol": -46.3, "centre": "Si6", "centre's_charge": 1.99, "centre's_neighbours": [{"atoms": "Si6–N5", "group": "NH(Si), which leaves", "length_ang": 1.779, "bond_order": 0.65, "charge": -1.13, "hydrogen_bonds_accepted": 1}, {"atoms": "Si6–F7", "group": "F", "length_ang": 1.679, "bond_order": 0.54, "charge": -0.63, "hydrogen_bonds_accepted": 0, "angle_from_the_leaving_atom": 92}, {"atoms": "Si6–F8", "group": "F", "length_ang": 1.628, "bond_order": 0.61, "charge": -0.59, "hydrogen_bonds_accepted": 0, "angle_from_the_leaving_atom": 120}, {"atoms": "Si6–F9", "group": "F", "length_ang": 1.627, "bond_order": 0.61, "charge": -0.58, "hydrogen_bonds_accepted": 0, "angle_from_the_leaving_atom": 125}, {"atoms": "Si6–O11", "group": "O(P)", "length_ang": 1.787, "bond_order": 0.48, "charge": -0.99, "hydrogen_bonds_accepted": 0, "angle_from_the_leaving_atom": 87}], "other_changing_bonds": [{"atoms": "N5–H26", "length_ang": 1.418, "bond_order": 0.32}, {"atoms": "O17–H26", "length_ang": 1.141, "bond_order": 0.5}]}, {"point": "intermediate 2", "what": "an adduct", "molecules": "Si₂H₇PNO₇F₃ + 4 H₂O", "free_energy_at_25_C_kJ_per_mol": {"ωB97M-V": -11.4, "PBE0-D3(BJ)": -16.7, "r²SCAN-D4": -20.2, "LC-ωPBE-D3(BJ)": -15.4, "ωB97M-V in C-PCM": -9.9}, "energy_without_thermal_terms_by_ωB97M-V_kJ_per_mol": -91.2, "centre": "Si6", "centre's_charge": 2.02, "centre's_neighbours": [{"atoms": "Si6–N5", "group": "NH₂(Si), which leaves", "length_ang": 1.926, "bond_order": 0.48, "charge": -0.98, "hydrogen_bonds_accepted": 0}, {"atoms": "Si6–F7", "group": "F", "length_ang": 1.625, "bond_order": 0.61, "charge": -0.59, "hydrogen_bonds_accepted": 0, "angle_from_the_leaving_atom": 88}, {"atoms": "Si6–F8", "group": "F", "length_ang": 1.627, "bond_order": 0.6, "charge": -0.58, "hydrogen_bonds_accepted": 0, "angle_from_the_leaving_atom": 88}, {"atoms": "Si6–F9", "group": "F", "length_ang": 1.676, "bond_order": 0.55, "charge": -0.6, "hydrogen_bonds_accepted": 1, "angle_from_the_leaving_atom": 176}, {"atoms": "Si6–O15", "group": "O(P)", "length_ang": 1.658, "bond_order": 0.64, "charge": -0.98, "hydrogen_bonds_accepted": 0, "angle_from_the_leaving_atom": 90}]}, {"point": "saddle 3", "what": "Between the two ends of its descents, Si6–O17 forms.", "unstable_mode_per_cm": "77i", "that_mode_mostly_changes": ["Si6–O17"], "free_energy_at_25_C_kJ_per_mol": {"ωB97M-V": 3.0, "PBE0-D3(BJ)": 3.7, "r²SCAN-D4": -3.4, "LC-ωPBE-D3(BJ)": -0.7, "ωB97M-V in C-PCM": 9.1}, "energy_without_thermal_terms_by_ωB97M-V_kJ_per_mol": -76.5, "centre": "Si6", "centre's_charge": 2.01, "centre's_neighbours": [{"atoms": "Si6–N5", "group": "NH₂(Si), which leaves", "length_ang": 1.921, "bond_order": 0.47, "charge": -0.97, "hydrogen_bonds_accepted": 0}, {"atoms": "Si6–F7", "group": "F", "length_ang": 1.638, "bond_order": 0.6, "charge": -0.6, "hydrogen_bonds_accepted": 0, "angle_from_the_leaving_atom": 86}, {"atoms": "Si6–F8", "group": "F", "length_ang": 1.659, "bond_order": 0.58, "charge": -0.61, "hydrogen_bonds_accepted": 0, "angle_from_the_leaving_atom": 167}, {"atoms": "Si6–F9", "group": "F", "length_ang": 1.615, "bond_order": 0.61, "charge": -0.59, "hydrogen_bonds_accepted": 0, "angle_from_the_leaving_atom": 95}, {"atoms": "Si6–O11", "group": "O(P)", "length_ang": 1.689, "bond_order": 0.6, "charge": -0.98, "hydrogen_bonds_accepted": 0, "angle_from_the_leaving_atom": 85}, {"atoms": "Si6–O17", "group": "OH₂", "length_ang": 3.035, "bond_order": 0.04, "charge": -0.81, "hydrogen_bonds_accepted": 1, "angle_from_the_leaving_atom": 69}]}, {"point": "intermediate 3", "what": "an adduct", "molecules": "Si₂H₉PNO₈F₃ + 3 H₂O", "free_energy_at_25_C_kJ_per_mol": {"ωB97M-V": -38.1, "PBE0-D3(BJ)": -30.6, "r²SCAN-D4": -41.1, "LC-ωPBE-D3(BJ)": -42.6, "ωB97M-V in C-PCM": -24.3}, "energy_without_thermal_terms_by_ωB97M-V_kJ_per_mol": -125.0, "centre": "Si6", "centre's_charge": 1.94, "centre's_neighbours": [{"atoms": "Si6–N5", "group": "NH₂(Si), which leaves", "length_ang": 1.939, "bond_order": 0.46, "charge": -0.96, "hydrogen_bonds_accepted": 0}, {"atoms": "Si6–F7", "group": "F", "length_ang": 1.678, "bond_order": 0.53, "charge": -0.64, "hydrogen_bonds_accepted": 0, "angle_from_the_leaving_atom": 88}, {"atoms": "Si6–F8", "group": "F", "length_ang": 1.692, "bond_order": 0.5, "charge": -0.62, "hydrogen_bonds_accepted": 1, "angle_from_the_leaving_atom": 90}, {"atoms": "Si6–F9", "group": "F", "length_ang": 1.675, "bond_order": 0.53, "charge": -0.64, "hydrogen_bonds_accepted": 0, "angle_from_the_leaving_atom": 91}, {"atoms": "Si6–O15", "group": "O(P)", "length_ang": 1.771, "bond_order": 0.49, "charge": -0.98, "hydrogen_bonds_accepted": 0, "angle_from_the_leaving_atom": 89}, {"atoms": "Si6–O16", "group": "OH₂", "length_ang": 1.827, "bond_order": 0.46, "charge": -0.69, "hydrogen_bonds_accepted": 0, "angle_from_the_leaving_atom": 179}]}, {"point": "saddle 4", "what": "Between the two ends of its descents, H31 moves from O17 to O18.", "unstable_mode_per_cm": "498i", "that_mode_mostly_changes": ["O17–H31", "O18–H31"], "free_energy_at_25_C_kJ_per_mol": {"ωB97M-V": -28.2, "PBE0-D3(BJ)": -26.3, "r²SCAN-D4": -38.6, "LC-ωPBE-D3(BJ)": -33.8, "ωB97M-V in C-PCM": -24.2}, "energy_without_thermal_terms_by_ωB97M-V_kJ_per_mol": -107.0, "note": "By ωB97M-V, with the thermal terms, it lies under a neighbouring minimum, and so is no barrier from that side.", "centre": "Si6", "centre's_charge": 1.93, "centre's_neighbours": [{"atoms": "Si6–N5", "group": "NH₂(Si), which leaves", "length_ang": 1.978, "bond_order": 0.43, "charge": -0.96, "hydrogen_bonds_accepted": 0}, {"atoms": "Si6–F7", "group": "F", "length_ang": 1.708, "bond_order": 0.49, "charge": -0.61, "hydrogen_bonds_accepted": 1, "angle_from_the_leaving_atom": 86}, {"atoms": "Si6–F8", "group": "F", "length_ang": 1.682, "bond_order": 0.53, "charge": -0.64, "hydrogen_bonds_accepted": 0, "angle_from_the_leaving_atom": 89}, {"atoms": "Si6–F9", "group": "F", "length_ang": 1.697, "bond_order": 0.5, "charge": -0.62, "hydrogen_bonds_accepted": 0, "angle_from_the_leaving_atom": 89}, {"atoms": "Si6–O11", "group": "O(P)", "length_ang": 1.752, "bond_order": 0.52, "charge": -0.98, "hydrogen_bonds_accepted": 0, "angle_from_the_leaving_atom": 88}, {"atoms": "Si6–O17", "group": "OH", "length_ang": 1.774, "bond_order": 0.53, "charge": -0.77, "hydrogen_bonds_accepted": 1, "angle_from_the_leaving_atom": 179}], "other_changing_bonds": [{"atoms": "O17–H31", "length_ang": 1.218, "bond_order": 0.41}, {"atoms": "O18–H31", "length_ang": 1.197, "bond_order": 0.43}]}, {"point": "intermediate 4", "what": "an adduct", "molecules": "Si₂H₈PNO₈F₃⁻ + H₃O⁺ + 2 H₂O", "free_energy_at_25_C_kJ_per_mol": {"ωB97M-V": -23.5, "PBE0-D3(BJ)": -20.8, "r²SCAN-D4": -32.7, "LC-ωPBE-D3(BJ)": -28.2, "ωB97M-V in C-PCM": -19.1}, "energy_without_thermal_terms_by_ωB97M-V_kJ_per_mol": -106.7, "centre": "Si6", "centre's_charge": 1.92, "centre's_neighbours": [{"atoms": "Si6–N5", "group": "NH₂(Si), which leaves", "length_ang": 1.995, "bond_order": 0.41, "charge": -0.96, "hydrogen_bonds_accepted": 0}, {"atoms": "Si6–F7", "group": "F", "length_ang": 1.715, "bond_order": 0.48, "charge": -0.62, "hydrogen_bonds_accepted": 1, "angle_from_the_leaving_atom": 86}, {"atoms": "Si6–F8", "group": "F", "length_ang": 1.686, "bond_order": 0.52, "charge": -0.64, "hydrogen_bonds_accepted": 0, "angle_from_the_leaving_atom": 88}, {"atoms": "Si6–F9", "group": "F", "length_ang": 1.702, "bond_order": 0.49, "charge": -0.62, "hydrogen_bonds_accepted": 0, "angle_from_the_leaving_atom": 88}, {"atoms": "Si6–O11", "group": "O(P)", "length_ang": 1.763, "bond_order": 0.51, "charge": -0.98, "hydrogen_bonds_accepted": 0, "angle_from_the_leaving_atom": 87}, {"atoms": "Si6–O17", "group": "OH", "length_ang": 1.744, "bond_order": 0.58, "charge": -0.83, "hydrogen_bonds_accepted": 1, "angle_from_the_leaving_atom": 179}]}, {"point": "saddle 5", "what": "Between the two ends of its descents, H25 moves from O16 to O11 and H28 moves from O18 to O16.", "unstable_mode_per_cm": "180i", "that_mode_mostly_changes": ["O16–H25", "O11–H25"], "free_energy_at_25_C_kJ_per_mol": {"ωB97M-V": 22.0, "PBE0-D3(BJ)": 18.5, "r²SCAN-D4": 5.8, "LC-ωPBE-D3(BJ)": 14.5, "ωB97M-V in C-PCM": 31.6}, "energy_without_thermal_terms_by_ωB97M-V_kJ_per_mol": -58.4, "note": "By ωB97M-V, with the thermal terms, it lies under a neighbouring minimum, and so is no barrier from that side.", "centre": "Si6", "centre's_charge": 1.95, "centre's_neighbours": [{"atoms": "Si6–N5", "group": "NH₂(Si), which leaves", "length_ang": 1.97, "bond_order": 0.43, "charge": -0.97, "hydrogen_bonds_accepted": 0}, {"atoms": "Si6–F7", "group": "F", "length_ang": 1.665, "bond_order": 0.55, "charge": -0.63, "hydrogen_bonds_accepted": 0, "angle_from_the_leaving_atom": 89}, {"atoms": "Si6–F8", "group": "F", "length_ang": 1.669, "bond_order": 0.55, "charge": -0.63, "hydrogen_bonds_accepted": 0, "angle_from_the_leaving_atom": 176}, {"atoms": "Si6–F9", "group": "F", "length_ang": 1.672, "bond_order": 0.54, "charge": -0.63, "hydrogen_bonds_accepted": 0, "angle_from_the_leaving_atom": 86}, {"atoms": "Si6–O11", "group": "OH(P)", "length_ang": 1.981, "bond_order": 0.34, "charge": -0.84, "hydrogen_bonds_accepted": 0, "angle_from_the_leaving_atom": 89}, {"atoms": "Si6–O17", "group": "OH", "length_ang": 1.742, "bond_order": 0.56, "charge": -0.85, "hydrogen_bonds_accepted": 1, "angle_from_the_leaving_atom": 88}], "other_changing_bonds": [{"atoms": "O11–H25", "length_ang": 1.116, "bond_order": 0.51}, {"atoms": "O16–H25", "length_ang": 1.332, "bond_order": 0.31}]}, {"point": "intermediate 5", "what": "an adduct", "molecules": "Si₂H₉PNO₈F₃ + 3 H₂O", "free_energy_at_25_C_kJ_per_mol": {"ωB97M-V": 23.0, "PBE0-D3(BJ)": 20.3, "r²SCAN-D4": 8.4, "LC-ωPBE-D3(BJ)": 16.6, "ωB97M-V in C-PCM": 30.6}, "energy_without_thermal_terms_by_ωB97M-V_kJ_per_mol": -58.5, "centre": "Si6", "centre's_charge": 1.95, "centre's_neighbours": [{"atoms": "Si6–N5", "group": "NH₂(Si), which leaves", "length_ang": 1.96, "bond_order": 0.44, "charge": -0.97, "hydrogen_bonds_accepted": 0}, {"atoms": "Si6–F7", "group": "F", "length_ang": 1.66, "bond_order": 0.55, "charge": -0.62, "hydrogen_bonds_accepted": 0, "angle_from_the_leaving_atom": 89}, {"atoms": "Si6–F8", "group": "F", "length_ang": 1.667, "bond_order": 0.56, "charge": -0.62, "hydrogen_bonds_accepted": 0, "angle_from_the_leaving_atom": 175}, {"atoms": "Si6–F9", "group": "F", "length_ang": 1.667, "bond_order": 0.54, "charge": -0.62, "hydrogen_bonds_accepted": 0, "angle_from_the_leaving_atom": 86}, {"atoms": "Si6–O11", "group": "OH(P)", "length_ang": 2.031, "bond_order": 0.31, "charge": -0.82, "hydrogen_bonds_accepted": 0, "angle_from_the_leaving_atom": 89}, {"atoms": "Si6–O17", "group": "OH", "length_ang": 1.741, "bond_order": 0.56, "charge": -0.85, "hydrogen_bonds_accepted": 1, "angle_from_the_leaving_atom": 88}]}, {"point": "saddle 6", "what": "Between the two ends of its descents, Si6–O11 breaks.", "unstable_mode_per_cm": "33i", "that_mode_mostly_changes": ["Si6–O11"], "free_energy_at_25_C_kJ_per_mol": {"ωB97M-V": 25.0, "PBE0-D3(BJ)": 25.6, "r²SCAN-D4": 16.3, "LC-ωPBE-D3(BJ)": 24.1, "ωB97M-V in C-PCM": 32.1}, "energy_without_thermal_terms_by_ωB97M-V_kJ_per_mol": -59.9, "centre": "Si6", "centre's_charge": 2.0, "centre's_neighbours": [{"atoms": "Si6–N5", "group": "NH₂(Si), which leaves", "length_ang": 1.95, "bond_order": 0.45, "charge": -0.97, "hydrogen_bonds_accepted": 0}, {"atoms": "Si6–F7", "group": "F", "length_ang": 1.629, "bond_order": 0.59, "charge": -0.6, "hydrogen_bonds_accepted": 0, "angle_from_the_leaving_atom": 90}, {"atoms": "Si6–F8", "group": "F", "length_ang": 1.666, "bond_order": 0.56, "charge": -0.62, "hydrogen_bonds_accepted": 0, "angle_from_the_leaving_atom": 173}, {"atoms": "Si6–F9", "group": "F", "length_ang": 1.638, "bond_order": 0.59, "charge": -0.6, "hydrogen_bonds_accepted": 0, "angle_from_the_leaving_atom": 86}, {"atoms": "Si6–O11", "group": "OH(P)", "length_ang": 2.765, "bond_order": 0.07, "charge": -0.85, "hydrogen_bonds_accepted": 0, "angle_from_the_leaving_atom": 89}, {"atoms": "Si6–O17", "group": "OH", "length_ang": 1.686, "bond_order": 0.67, "charge": -0.88, "hydrogen_bonds_accepted": 1, "angle_from_the_leaving_atom": 87}]}, {"point": "intermediate 6", "what": "an adduct", "molecules": "Si₂H₆NO₄F₃ + H₃PO₄ + 3 H₂O", "free_energy_at_25_C_kJ_per_mol": {"ωB97M-V": -12.0, "PBE0-D3(BJ)": -17.1, "r²SCAN-D4": -21.6, "LC-ωPBE-D3(BJ)": -17.2, "ωB97M-V in C-PCM": -10.5}, "energy_without_thermal_terms_by_ωB97M-V_kJ_per_mol": -88.0, "centre": "Si6", "centre's_charge": 2.02, "centre's_neighbours": [{"atoms": "Si6–N5", "group": "NH₂(Si), which leaves", "length_ang": 2.008, "bond_order": 0.41, "charge": -0.97, "hydrogen_bonds_accepted": 0}, {"atoms": "Si6–F7", "group": "F", "length_ang": 1.663, "bond_order": 0.56, "charge": -0.63, "hydrogen_bonds_accepted": 0, "angle_from_the_leaving_atom": 174}, {"atoms": "Si6–F8", "group": "F", "length_ang": 1.631, "bond_order": 0.59, "charge": -0.59, "hydrogen_bonds_accepted": 0, "angle_from_the_leaving_atom": 85}, {"atoms": "Si6–F9", "group": "F", "length_ang": 1.631, "bond_order": 0.6, "charge": -0.6, "hydrogen_bonds_accepted": 0, "angle_from_the_leaving_atom": 85}, {"atoms": "Si6–O16", "group": "OH", "length_ang": 1.636, "bond_order": 0.75, "charge": -0.91, "hydrogen_bonds_accepted": 1, "angle_from_the_leaving_atom": 93}], "imaginary_modes_counted_as_real_per_cm": ["18i"]}, {"point": "saddle 7", "what": "Between the two ends of its descents, Si6–N5 breaks.", "unstable_mode_per_cm": "57i", "that_mode_mostly_changes": ["N5–Si6"], "free_energy_at_25_C_kJ_per_mol": {"ωB97M-V": -2.6, "PBE0-D3(BJ)": -6.9, "r²SCAN-D4": -14.2, "LC-ωPBE-D3(BJ)": -1.5, "ωB97M-V in C-PCM": -0.6}, "energy_without_thermal_terms_by_ωB97M-V_kJ_per_mol": -73.5, "centre": "Si6", "centre's_charge": 2.08, "centre's_neighbours": [{"atoms": "Si6–N5", "group": "NH₂(Si), which leaves", "length_ang": 2.594, "bond_order": 0.16, "charge": -1.02, "hydrogen_bonds_accepted": 0}, {"atoms": "Si6–F7", "group": "F", "length_ang": 1.616, "bond_order": 0.61, "charge": -0.6, "hydrogen_bonds_accepted": 0, "angle_from_the_leaving_atom": 172}, {"atoms": "Si6–F8", "group": "F", "length_ang": 1.599, "bond_order": 0.63, "charge": -0.57, "hydrogen_bonds_accepted": 0, "angle_from_the_leaving_atom": 79}, {"atoms": "Si6–F9", "group": "F", "length_ang": 1.597, "bond_order": 0.64, "charge": -0.57, "hydrogen_bonds_accepted": 0, "angle_from_the_leaving_atom": 76}, {"atoms": "Si6–O16", "group": "OH", "length_ang": 1.596, "bond_order": 0.83, "charge": -0.91, "hydrogen_bonds_accepted": 1, "angle_from_the_leaving_atom": 85}]}, {"point": "the products' complex", "molecules": "SiH₂O₂F₃⁻ + SiH₆NO₃⁺ + H₃PO₄ + 2 H₂O", "free_energy_at_25_C_kJ_per_mol": {"ωB97M-V": -39.7, "PBE0-D3(BJ)": -44.2, "r²SCAN-D4": -51.5, "LC-ωPBE-D3(BJ)": -43.6, "ωB97M-V in C-PCM": -35.4}, "energy_without_thermal_terms_by_ωB97M-V_kJ_per_mol": -122.2, "centre": "Si6", "centre's_charge": 2.02, "centre's_neighbours": [{"atoms": "Si6–N5", "group": "NH₃(Si), which leaves", "length_ang": 4.316, "bond_order": 0, "charge": -0.81, "hydrogen_bonds_accepted": 0}, {"atoms": "Si6–F7", "group": "F", "length_ang": 1.694, "bond_order": 0.52, "charge": -0.65, "hydrogen_bonds_accepted": 0}, {"atoms": "Si6–F8", "group": "F", "length_ang": 1.633, "bond_order": 0.6, "charge": -0.6, "hydrogen_bonds_accepted": 0}, {"atoms": "Si6–F9", "group": "F", "length_ang": 1.7, "bond_order": 0.49, "charge": -0.63, "hydrogen_bonds_accepted": 1}, {"atoms": "Si6–O17", "group": "OH", "length_ang": 1.689, "bond_order": 0.64, "charge": -0.85, "hydrogen_bonds_accepted": 2}, {"atoms": "Si6–O18", "group": "OH", "length_ang": 1.674, "bond_order": 0.68, "charge": -0.85, "hydrogen_bonds_accepted": 1}]}], "another_path": {"mechanism": "associative: the centre takes a new group, and the bond breaks afterwards", "points": ["the reactants' complex", "saddle 1", "intermediate 1", "saddle 2", "intermediate 2", "saddle 3", "intermediate 3", "saddle 4", "intermediate 4", {"point": "saddle 8", "what": "Between the two ends of its descents, Si6–O11 breaks.", "unstable_mode_per_cm": "48i", "that_mode_mostly_changes": ["Si6–O11"], "free_energy_at_25_C_kJ_per_mol": {"ωB97M-V": 25.5, "PBE0-D3(BJ)": 22.6, "r²SCAN-D4": 13.4, "LC-ωPBE-D3(BJ)": 24.2, "ωB97M-V in C-PCM": 36.6}, "energy_without_thermal_terms_by_ωB97M-V_kJ_per_mol": -64.6, "centre": "Si6", "centre's_charge": 1.98, "centre's_neighbours": [{"atoms": "Si6–N5", "group": "NH₂(Si), which leaves", "length_ang": 1.955, "bond_order": 0.45, "charge": -0.96, "hydrogen_bonds_accepted": 0}, {"atoms": "Si6–F7", "group": "F", "length_ang": 1.629, "bond_order": 0.59, "charge": -0.6, "hydrogen_bonds_accepted": 0, "angle_from_the_leaving_atom": 92}, {"atoms": "Si6–F8", "group": "F", "length_ang": 1.676, "bond_order": 0.55, "charge": -0.6, "hydrogen_bonds_accepted": 1, "angle_from_the_leaving_atom": 170}, {"atoms": "Si6–F9", "group": "F", "length_ang": 1.661, "bond_order": 0.55, "charge": -0.58, "hydrogen_bonds_accepted": 1, "angle_from_the_leaving_atom": 85}, {"atoms": "Si6–O11", "group": "O(P)", "length_ang": 2.71, "bond_order": 0.09, "charge": -1.01, "hydrogen_bonds_accepted": 1, "angle_from_the_leaving_atom": 93}, {"atoms": "Si6–O17", "group": "OH", "length_ang": 1.658, "bond_order": 0.72, "charge": -0.92, "hydrogen_bonds_accepted": 0, "angle_from_the_leaving_atom": 86}]}, "intermediate 6", "saddle 7", "the products' complex"], "barrier_at_25_C_kJ_per_mol": {"ωB97M-V": 63.6, "PBE0-D3(BJ)": 53.2, "r²SCAN-D4": 54.5, "LC-ωPBE-D3(BJ)": 66.9, "ωB97M-V in C-PCM": 60.9}}, "a_third_path": {"mechanism": "associative: the centre takes a new group, and the bond breaks afterwards", "points": ["the reactants' complex", "saddle 1", "intermediate 1", "saddle 2", "intermediate 2", "saddle 3", "intermediate 3", {"point": "saddle 9", "what": "Between the two ends of its descents, H25 moves from O16 to O11, H28 moves from O18 to O16 and H32 moves from O15 to O18.", "unstable_mode_per_cm": "413i", "that_mode_mostly_changes": ["O16–H25", "O11–H25"], "free_energy_at_25_C_kJ_per_mol": {"ωB97M-V": 30.7, "PBE0-D3(BJ)": 25.8, "r²SCAN-D4": 12.6, "LC-ωPBE-D3(BJ)": 21.3, "ωB97M-V in C-PCM": 48.4}, "energy_without_thermal_terms_by_ωB97M-V_kJ_per_mol": -53.8, "centre": "Si6", "centre's_charge": 1.95, "centre's_neighbours": [{"atoms": "Si6–N5", "group": "NH₂(Si), which leaves", "length_ang": 1.954, "bond_order": 0.46, "charge": -0.97, "hydrogen_bonds_accepted": 0}, {"atoms": "Si6–F7", "group": "F", "length_ang": 1.662, "bond_order": 0.55, "charge": -0.63, "hydrogen_bonds_accepted": 0, "angle_from_the_leaving_atom": 87}, {"atoms": "Si6–F8", "group": "F", "length_ang": 1.658, "bond_order": 0.56, "charge": -0.62, "hydrogen_bonds_accepted": 0, "angle_from_the_leaving_atom": 177}, {"atoms": "Si6–F9", "group": "F", "length_ang": 1.664, "bond_order": 0.54, "charge": -0.62, "hydrogen_bonds_accepted": 0, "angle_from_the_leaving_atom": 88}, {"atoms": "Si6–O11", "group": "OH(P)", "length_ang": 1.89, "bond_order": 0.41, "charge": -0.86, "hydrogen_bonds_accepted": 0, "angle_from_the_leaving_atom": 89}, {"atoms": "Si6–O17", "group": "OH₂", "length_ang": 1.833, "bond_order": 0.45, "charge": -0.71, "hydrogen_bonds_accepted": 0, "angle_from_the_leaving_atom": 90}], "other_changing_bonds": [{"atoms": "O11–H25", "length_ang": 1.151, "bond_order": 0.47}, {"atoms": "O16–H25", "length_ang": 1.28, "bond_order": 0.35}, {"atoms": "O18–H28", "length_ang": 1.626, "bond_order": 0.14}]}, {"point": "intermediate 7", "what": "an adduct", "molecules": "Si₂H₉PNO₈F₃ + 3 H₂O", "free_energy_at_25_C_kJ_per_mol": {"ωB97M-V": 25.8, "PBE0-D3(BJ)": 22.9, "r²SCAN-D4": 10.7, "LC-ωPBE-D3(BJ)": 18.3, "ωB97M-V in C-PCM": 37.9}, "energy_without_thermal_terms_by_ωB97M-V_kJ_per_mol": -59.9, "centre": "Si6", "centre's_charge": 1.96, "centre's_neighbours": [{"atoms": "Si6–N5", "group": "NH₂(Si), which leaves", "length_ang": 1.949, "bond_order": 0.46, "charge": -0.97, "hydrogen_bonds_accepted": 0}, {"atoms": "Si6–F7", "group": "F", "length_ang": 1.66, "bond_order": 0.55, "charge": -0.62, "hydrogen_bonds_accepted": 0, "angle_from_the_leaving_atom": 88}, {"atoms": "Si6–F8", "group": "F", "length_ang": 1.66, "bond_order": 0.56, "charge": -0.62, "hydrogen_bonds_accepted": 0, "angle_from_the_leaving_atom": 177}, {"atoms": "Si6–F9", "group": "F", "length_ang": 1.658, "bond_order": 0.55, "charge": -0.62, "hydrogen_bonds_accepted": 0, "angle_from_the_leaving_atom": 89}, {"atoms": "Si6–O11", "group": "OH(P)", "length_ang": 1.901, "bond_order": 0.4, "charge": -0.83, "hydrogen_bonds_accepted": 0, "angle_from_the_leaving_atom": 89}, {"atoms": "Si6–O17", "group": "OH₂", "length_ang": 1.835, "bond_order": 0.45, "charge": -0.71, "hydrogen_bonds_accepted": 0, "angle_from_the_leaving_atom": 86}]}, {"point": "saddle 10", "what": "Between the two ends of its descents, Si6–O11 breaks and H27 moves from O17 to O14.", "unstable_mode_per_cm": "337i", "that_mode_mostly_changes": ["O17–H27", "O14–H27"], "free_energy_at_25_C_kJ_per_mol": {"ωB97M-V": 28.9, "PBE0-D3(BJ)": 29.0, "r²SCAN-D4": 18.0, "LC-ωPBE-D3(BJ)": 24.5, "ωB97M-V in C-PCM": 39.4}, "energy_without_thermal_terms_by_ωB97M-V_kJ_per_mol": -52.2, "centre": "Si6", "centre's_charge": 1.96, "centre's_neighbours": [{"atoms": "Si6–N5", "group": "NH₂(Si), which leaves", "length_ang": 1.972, "bond_order": 0.44, "charge": -0.97, "hydrogen_bonds_accepted": 0}, {"atoms": "Si6–F7", "group": "F", "length_ang": 1.657, "bond_order": 0.56, "charge": -0.62, "hydrogen_bonds_accepted": 0, "angle_from_the_leaving_atom": 174}, {"atoms": "Si6–F8", "group": "F", "length_ang": 1.65, "bond_order": 0.56, "charge": -0.62, "hydrogen_bonds_accepted": 0, "angle_from_the_leaving_atom": 89}, {"atoms": "Si6–F9", "group": "F", "length_ang": 1.661, "bond_order": 0.55, "charge": -0.62, "hydrogen_bonds_accepted": 0, "angle_from_the_leaving_atom": 86}, {"atoms": "Si6–O11", "group": "OH(P)", "length_ang": 2.132, "bond_order": 0.26, "charge": -0.81, "hydrogen_bonds_accepted": 0, "angle_from_the_leaving_atom": 89}, {"atoms": "Si6–O17", "group": "OH", "length_ang": 1.728, "bond_order": 0.58, "charge": -0.82, "hydrogen_bonds_accepted": 1, "angle_from_the_leaving_atom": 90}], "other_changing_bonds": [{"atoms": "O14–H27", "length_ang": 1.137, "bond_order": 0.48}, {"atoms": "O17–H27", "length_ang": 1.277, "bond_order": 0.34}]}, "intermediate 6", "saddle 7", "the products' complex"], "barrier_at_25_C_kJ_per_mol": {"ωB97M-V": 68.8, "PBE0-D3(BJ)": 59.6, "r²SCAN-D4": 59.1, "LC-ωPBE-D3(BJ)": 67.2, "ωB97M-V in C-PCM": 72.8}}, "net_reaction": {"about": "That bond's reaction with the neutral reagent, between separate molecules in the continuum with no explicit water, each at 1 mol/L but for water, which is pure. Against eight measured equilibria, ωB97M-V's net reactions are 28 kJ/mol (109%) too favourable for the four in which HF replaces a borate's OH, and 6 (47%) off on average for the rest.", "smiles": "O + O[Si](O)(O)N[Si](F)(F)F >> N[Si](O)(O)O + O[Si](F)(F)F", "free_energy_at_25_C_kJ_per_mol": {"ωB97M-V": -31.3, "PBE0-D3(BJ)": -29.8, "r²SCAN-D4": -34.2, "LC-ωPBE-D3(BJ)": -28.2, "CCSD(T)": -32.3, "ωB97M-V in C-PCM": -35.0}, "energy_without_thermal_terms_by_ωB97M-V_kJ_per_mol": -13.3}, "other_saddles_or_held_points": {"about": "These are the structures' own B3LYP-D4 energies, with no thermal terms, above the reactants' complex. None is on the paths above.", "list": [{"between": ["intermediate 6", "intermediate 3"], "is_a_saddle": true, "energy_kJ_per_mol": 1.4, "changing_bonds_ang": ["Si–O 3.53", "O–H 1.44", "O–H 1.05"]}, {"between": ["an adduct", "an adduct"], "is_a_saddle": true, "energy_kJ_per_mol": 6.0, "changing_bonds_ang": ["O–H 1.21", "O–H 1.21"]}, {"between": ["intermediate 6", "an adduct"], "is_a_saddle": true, "energy_kJ_per_mol": 14.1, "changing_bonds_ang": ["N–H 1.38", "O–H 1.16"]}, {"between": ["the reactants' complex", "an adduct"], "is_a_saddle": false, "energy_kJ_per_mol": 16.2, "changing_bonds_ang": ["Si–O 3.37"]}]}, "starts_in_the_search": 9148, "series": ["SiF₃ bound to N, in which what changes is the group that leaves", "MF₃–NHM(OH)₃, in which what changes is the element M", "SiF₃–NHSi(OH)₃ with each etchant"], "structures_ang": {"the separate cluster": ["O -2.214 -0.856 0.028", "Si -0.691 -0.526 0.511", "O -0.773 -0.375 2.138", "O 0.440 -1.610 0.039", "N -0.177 0.887 -0.328", "Si 1.222 1.124 -1.213", "F 1.352 0.213 -2.513", "F 2.561 0.841 -0.400", "F 1.304 2.630 -1.719", "H -2.801 -1.369 0.605", "H 0.039 -0.198 2.639", "H 0.555 -2.449 0.509", "H -0.816 1.686 -0.296"], "the reactants' complex": ["O 1.624 -0.541 -2.886", "Si 0.667 -1.567 -2.038", "O 0.611 -3.042 -2.751", "O -0.899 -1.126 -1.970", "N 1.383 -1.536 -0.472", "Si 2.883 -0.979 -0.003", "F 4.069 -1.543 -0.906", "F 3.203 -1.407 1.497", "F 3.087 0.601 -0.043", "O -0.558 -1.613 1.707", "O -1.664 2.499 -1.086", "P -1.402 1.672 0.205", "O -2.185 2.465 1.302", "O -1.814 0.233 0.102", "O 0.139 1.826 0.493", "O -1.558 1.227 -3.313", "O -1.333 2.010 3.690", "O 0.752 0.520 2.695", "H 1.626 -0.566 -3.855", "H 1.445 -3.483 -2.972", "H -1.241 -0.644 -1.162", "H 0.755 -1.792 0.307", "H -1.138 -2.220 2.191", "H 0.374 -0.375 2.493", "H -1.632 1.994 -1.981", "H -1.895 2.284 2.270", "H -1.149 -1.016 1.190", "H -1.368 0.306 -3.025", "H -2.423 1.190 -3.750", "H -1.930 1.451 4.211", "H -0.543 1.448 3.500", "H 0.469 1.340 1.313", "H 1.644 0.384 3.047"], "saddle 1": ["O -2.778 0.982 -1.598", "Si -1.853 -0.253 -2.127", "O -2.282 -1.725 -1.554", "O -2.101 -0.418 -3.739", "N -0.221 0.103 -1.672", "Si 1.169 -0.846 -1.731", "F 0.828 -1.837 -2.977", "F 1.466 -2.011 -0.652", "F 2.543 -0.225 -2.261", "O -1.048 -2.191 0.901", "O 1.401 2.010 2.102", "P 1.329 0.570 1.519", "O -0.185 0.152 1.718", "O 2.198 -0.261 2.515", "O 1.777 0.453 0.099", "O -2.134 1.969 0.838", "O 3.326 -2.344 1.506", "O -0.057 3.751 0.928", "H -2.601 1.357 -0.697", "H -1.928 -1.960 -0.666", "H -1.980 0.361 -4.301", "H -0.127 0.946 -1.108", "H 2.674 -1.077 2.122", "H -2.865 2.105 1.461", "H 0.845 2.726 1.610", "H -0.472 -0.764 1.405", "H -1.554 1.290 1.248", "H -0.894 3.237 0.814", "H -0.300 -2.791 0.743", "H 2.890 -2.420 0.638", "H -1.586 -2.625 1.583", "H 0.252 3.948 0.030", "H 4.267 -2.211 1.305"], "intermediate 1": ["O -2.854 0.813 -1.430", "Si -1.713 -0.190 -2.036", "O -1.880 -1.748 -1.499", "O -1.945 -0.286 -3.655", "N -0.188 0.340 -1.478", "Si 1.344 -0.431 -1.511", "F 0.997 -1.272 -2.925", "F 1.670 -1.865 -0.765", "F 2.651 0.263 -2.186", "O -0.897 -2.225 1.025", "O 1.498 1.964 2.013", "P 1.439 0.504 1.514", "O -0.016 0.005 1.754", "O 2.442 -0.255 2.419", "O 1.836 0.400 0.050", "O -2.157 1.724 1.045", "O 3.256 -2.465 1.459", "O -0.126 3.550 0.898", "H -2.705 1.154 -0.513", "H -2.627 -2.281 -1.811", "H -1.982 0.536 -4.167", "H -0.261 1.123 -0.830", "H 2.807 -1.152 2.053", "H -2.838 1.850 1.724", "H 0.856 2.638 1.540", "H -0.342 -0.946 1.445", "H -1.524 1.072 1.415", "H 0.108 3.703 -0.032", "H -1.618 -2.490 1.618", "H 2.822 -2.448 0.584", "H -1.308 -2.127 0.131", "H -0.955 3.010 0.879", "H 4.209 -2.470 1.274"], "saddle 2": ["O 0.186 -1.517 1.912", "Si -1.281 -0.839 1.758", "O -1.296 0.763 2.069", "O -2.313 -1.566 2.795", "N -2.018 -1.194 0.186", "Si -0.990 -1.406 -1.250", "F -1.812 -2.803 -1.690", "F -1.388 -0.696 -2.660", "F 0.430 -2.200 -1.270", "O 2.653 1.954 1.279", "O -0.121 0.062 -0.720", "P -0.073 1.573 -1.037", "O 0.328 2.284 0.308", "O -1.365 2.149 -1.514", "O 1.087 1.788 -2.077", "O 2.694 -0.307 -1.886", "O -3.372 0.867 -0.485", "O 2.559 -0.708 0.870", "H 1.009 -1.169 1.484", "H -0.688 1.364 1.594", "H -2.145 -1.513 3.748", "H -2.692 -1.961 0.276", "H 1.285 2.156 0.679", "H 2.655 2.200 2.217", "H 2.227 -1.074 -2.258", "H -2.821 -0.078 -0.162", "H -2.672 1.461 -0.936", "H 1.763 1.041 -2.071", "H 3.561 -0.290 -2.323", "H -4.041 0.634 -1.153", "H 2.727 0.965 1.257", "H 2.649 -0.652 -0.110", "H 3.275 -1.290 1.169"], "intermediate 2": ["O -3.029 -1.156 -0.939", "Si -2.571 0.170 -0.129", "O -3.878 0.660 0.701", "O -1.959 1.351 -1.043", "N -1.325 -0.332 1.085", "Si -0.126 0.965 1.853", "F 0.241 -0.143 2.984", "F -1.410 1.952 2.012", "F 0.845 2.095 2.619", "O 0.329 -2.386 -0.233", "O 2.386 -0.874 0.143", "P 2.114 0.619 -0.248", "O 2.037 0.893 -1.704", "O 3.275 1.430 0.398", "O 0.756 0.997 0.449", "O -0.284 0.617 -2.975", "O -1.008 -1.956 -2.551", "O 3.536 1.408 2.954", "H -2.385 -1.546 -1.586", "H -3.817 1.438 1.276", "H -1.338 1.133 -1.794", "H -0.748 -1.101 0.688", "H 1.619 -1.520 -0.043", "H -0.288 1.094 -3.819", "H 0.386 -3.321 0.015", "H 0.618 0.749 -2.573", "H 3.415 1.364 1.410", "H -1.827 -0.784 1.861", "H -0.699 -1.082 -2.897", "H -1.085 -2.552 -3.311", "H -0.088 -2.352 -1.131", "H 2.617 1.638 3.192", "H 3.690 0.530 3.337"], "saddle 3": ["O 0.317 -1.423 2.034", "Si -1.160 -0.793 1.972", "O -1.320 0.809 2.148", "O -2.068 -1.401 3.183", "N -1.953 -1.304 0.427", "Si -1.058 -1.153 -1.266", "F -2.398 -1.840 -1.910", "F -0.538 -0.762 -2.791", "F -0.011 -2.346 -0.973", "O 2.459 1.912 1.436", "O -0.401 0.272 -0.640", "P -0.086 1.764 -1.016", "O 0.221 2.424 0.374", "O -1.216 2.446 -1.688", "O 1.224 1.778 -1.868", "O 2.666 -0.392 -1.927", "O -3.363 0.812 -1.072", "O 2.543 -0.718 0.792", "H 1.106 -1.145 1.491", "H -0.807 1.432 1.593", "H -2.055 -2.352 3.367", "H -2.316 -2.261 0.521", "H 1.148 2.227 0.806", "H 2.406 2.018 2.399", "H 2.269 -1.071 -2.498", "H -2.793 -0.718 0.289", "H -2.738 1.516 -1.355", "H 1.793 0.942 -1.884", "H 3.565 -0.257 -2.269", "H -3.894 0.614 -1.858", "H 2.573 0.939 1.279", "H 2.601 -0.704 -0.193", "H 3.284 -1.264 1.097"], "intermediate 3": ["O -3.327 2.907 1.181", "Si -1.959 2.030 1.060", "O -0.690 3.027 1.094", "O -2.010 0.868 2.201", "N -2.128 1.262 -0.551", "Si -0.806 0.016 -1.226", "F -1.776 -0.198 -2.578", "F -1.597 -1.255 -0.438", "F 0.024 1.264 -1.975", "O 2.754 0.002 -2.471", "O 1.400 -0.361 2.295", "P 1.486 0.475 0.963", "O 1.736 1.916 1.258", "O 2.658 -0.217 0.173", "O 0.141 0.249 0.252", "O 0.410 -1.177 -1.888", "O -0.308 -2.317 1.782", "O 1.104 -3.193 -0.433", "H -3.442 3.530 1.915", "H 0.243 2.682 1.173", "H -1.330 0.177 2.215", "H -3.031 0.772 -0.586", "H 0.787 -1.153 2.215", "H 0.680 -1.976 -1.307", "H 2.730 0.872 -2.903", "H 1.248 -0.771 -2.238", "H 2.763 -0.009 -0.799", "H -2.216 1.999 -1.262", "H -0.958 -1.928 1.161", "H -0.814 -2.815 2.442", "H 3.476 -0.488 -2.898", "H 2.061 -3.156 -0.274", "H 0.690 -3.036 0.447"], "saddle 4": ["O -4.131 1.107 -1.745", "Si -3.240 0.362 -0.609", "O -4.108 0.311 0.761", "O -2.772 -1.075 -1.236", "N -1.714 1.233 -0.317", "Si -0.505 0.653 1.137", "F 0.522 1.926 0.647", "F -1.313 1.699 2.177", "F -1.610 -0.581 1.505", "O 3.058 -0.123 -2.358", "O 0.313 -0.375 -0.022", "P 0.620 -1.813 -0.478", "O 1.035 -1.699 -1.991", "O -0.714 -2.652 -0.508", "O 1.639 -2.510 0.362", "O 3.112 1.247 0.025", "O 0.600 0.146 2.429", "O 2.797 -0.681 1.878", "H -4.694 1.862 -1.514", "H -3.648 -0.045 1.541", "H -3.399 -1.583 -1.776", "H -1.926 2.221 -0.130", "H 3.892 -0.612 -2.436", "H 1.845 -1.102 -2.159", "H 2.216 1.612 0.193", "H -1.153 1.249 -1.177", "H -1.511 -2.128 -0.792", "H 3.727 1.990 0.125", "H 3.139 0.399 -1.521", "H 0.561 0.675 3.240", "H 1.731 -0.245 2.205", "H 3.117 -0.002 1.223", "H 2.514 -1.466 1.321"], "intermediate 4": ["O -4.081 1.066 -1.795", "Si -3.213 0.360 -0.616", "O -4.116 0.342 0.735", "O -2.741 -1.096 -1.199", "N -1.700 1.240 -0.309", "Si -0.502 0.662 1.177", "F 0.525 1.937 0.666", "F -1.338 1.728 2.181", "F -1.635 -0.562 1.517", "O 2.987 -0.079 -2.389", "O 0.310 -0.370 0.001", "P 0.621 -1.803 -0.455", "O 1.006 -1.700 -1.976", "O -0.697 -2.664 -0.447", "O 1.672 -2.480 0.368", "O 3.089 1.209 0.050", "O 0.578 0.159 2.450", "O 2.815 -0.703 1.841", "H -4.646 1.831 -1.607", "H -3.671 0.007 1.532", "H -3.332 -1.579 -1.799", "H -1.916 2.228 -0.125", "H 3.828 -0.545 -2.519", "H 1.799 -1.089 -2.167", "H 2.196 1.586 0.220", "H -1.125 1.253 -1.159", "H -1.502 -2.150 -0.730", "H 3.718 1.938 0.169", "H 3.091 0.414 -1.538", "H 0.487 0.657 3.275", "H 1.887 -0.307 2.198", "H 3.111 -0.002 1.180", "H 2.493 -1.488 1.272"], "saddle 5": ["O -1.046 -2.262 3.186", "Si -0.631 -1.336 1.912", "O 0.923 -1.599 1.543", "O -1.041 0.157 2.372", "N -1.651 -1.844 0.519", "Si -1.810 -1.010 -1.259", "F -2.990 -2.124 -1.630", "F -1.847 -0.269 -2.755", "F -0.541 -1.995 -1.720", "O 2.568 1.947 1.421", "O -0.372 0.255 -0.751", "P -0.308 1.874 -0.632", "O 0.110 2.135 0.859", "O -1.785 2.313 -0.744", "O 0.626 2.452 -1.622", "O 1.849 -0.744 -0.931", "O -2.914 0.136 -0.548", "O 3.170 1.517 -1.208", "H -0.882 -3.217 3.166", "H 1.350 -1.331 0.702", "H -0.655 0.939 1.919", "H -1.427 -2.828 0.320", "H 1.128 2.063 1.089", "H 2.990 1.786 0.544", "H 0.633 -0.202 -0.909", "H -2.620 -1.871 0.859", "H -2.426 1.478 -0.645", "H 2.500 0.000 -1.094", "H 1.932 -1.383 -1.658", "H -3.810 0.081 -0.913", "H 2.714 1.136 1.933", "H 2.366 1.997 -1.521", "H 3.898 1.748 -1.804"], "intermediate 5": ["O -0.952 -2.455 3.058", "Si -0.620 -1.407 1.855", "O 0.891 -1.759 1.418", "O -0.930 0.094 2.371", "N -1.752 -1.789 0.505", "Si -1.862 -0.999 -1.285", "F -3.073 -2.071 -1.661", "F -1.837 -0.274 -2.786", "F -0.611 -2.020 -1.700", "O 2.632 1.863 1.456", "O -0.346 0.252 -0.773", "P -0.223 1.870 -0.626", "O 0.192 2.093 0.869", "O -1.688 2.346 -0.740", "O 0.734 2.427 -1.604", "O 1.890 -0.829 -0.956", "O -2.914 0.213 -0.610", "O 3.267 1.440 -1.155", "H -1.727 -2.314 3.622", "H 1.330 -1.445 0.595", "H -0.565 0.879 1.904", "H -1.669 -2.799 0.327", "H 1.211 2.004 1.108", "H 3.062 1.698 0.582", "H 0.597 -0.212 -0.941", "H -2.704 -1.679 0.879", "H -2.354 1.529 -0.667", "H 2.557 -0.099 -1.080", "H 1.996 -1.455 -1.689", "H -3.783 0.240 -1.041", "H 2.758 1.048 1.968", "H 2.478 1.934 -1.481", "H 4.013 1.677 -1.726"], "saddle 6": ["O -0.975 -2.447 3.034", "Si -0.749 -1.438 1.773", "O 0.716 -1.821 1.228", "O -1.025 0.085 2.228", "N -2.028 -1.883 0.571", "Si -2.234 -1.346 -1.293", "F -3.368 -2.495 -1.512", "F -2.242 -0.797 -2.865", "F -0.802 -2.099 -1.548", "O 2.805 1.886 1.484", "O -0.146 0.439 -0.980", "P -0.090 1.960 -0.571", "O 0.323 2.024 0.951", "O -1.608 2.350 -0.570", "O 0.770 2.802 -1.434", "O 2.108 -0.798 -0.933", "O -2.995 0.048 -0.728", "O 3.332 1.624 -1.171", "H -1.706 -2.296 3.652", "H 1.197 -1.421 0.470", "H -0.523 0.842 1.840", "H -2.014 -2.911 0.522", "H 1.336 1.967 1.173", "H 3.199 1.777 0.583", "H 0.738 -0.050 -1.071", "H -2.932 -1.667 1.012", "H -2.199 1.546 -0.516", "H 2.725 -0.031 -1.040", "H 2.307 -1.420 -1.650", "H -3.546 0.451 -1.421", "H 3.001 1.061 1.955", "H 2.550 2.153 -1.448", "H 4.075 1.909 -1.724"], "intermediate 6": ["O -0.116 -1.640 1.343", "Si -1.472 -1.019 0.702", "O -2.770 -1.826 1.244", "O -1.461 -1.002 -0.928", "N -1.651 0.716 1.120", "Si -0.939 1.465 2.842", "F -0.515 2.087 4.324", "F -1.588 0.136 3.531", "F -1.942 2.717 2.550", "O -0.630 -3.148 -2.239", "O 2.555 -0.017 -2.163", "P 1.600 0.767 -1.214", "O 1.481 0.176 0.156", "O 0.185 0.879 -1.911", "O 2.194 2.205 -1.247", "O 0.592 1.523 2.267", "O 2.048 -2.490 -2.557", "O 1.533 3.713 0.730", "H 0.697 -1.220 0.981", "H -2.849 -2.053 2.183", "H -1.210 -1.833 -1.426", "H -2.657 0.929 1.133", "H -0.722 -3.966 -1.722", "H -1.101 -3.320 -3.071", "H 2.326 -1.008 -2.327", "H -1.287 1.307 0.361", "H -0.468 0.175 -1.638", "H 1.180 3.092 1.404", "H 0.880 1.026 1.458", "H 1.094 -2.728 -2.477", "H 2.310 -2.767 -3.450", "H 1.907 2.823 -0.477", "H 0.793 4.302 0.513"], "saddle 7": ["O -0.013 -1.978 0.288", "Si -1.465 -1.500 0.866", "O -1.924 -2.383 2.160", "O -2.634 -1.747 -0.272", "N -1.394 0.184 1.242", "Si 0.183 1.051 3.110", "F 0.990 1.608 4.395", "F -0.104 -0.443 3.604", "F -1.104 1.993 3.207", "O -2.095 -0.221 -2.535", "O 1.496 -0.112 -2.856", "P 1.224 0.796 -1.615", "O 1.500 0.085 -0.317", "O -0.246 1.329 -1.690", "O 2.144 2.035 -1.823", "O 1.235 1.293 1.934", "O 0.449 -2.457 -2.501", "O 2.437 3.370 0.369", "H 0.647 -1.253 0.104", "H -1.360 -2.365 2.949", "H -2.891 -2.652 -0.510", "H -2.267 0.546 1.631", "H -2.361 -0.814 -1.794", "H -1.739 -0.813 -3.217", "H 1.117 -1.059 -2.763", "H -1.149 0.785 0.451", "H -0.975 0.684 -2.029", "H 2.074 2.784 1.066", "H 1.267 0.795 1.058", "H 1.078 -3.188 -2.610", "H 0.211 -2.461 -1.548", "H 2.304 2.589 -0.974", "H 3.364 3.517 0.616"], "the products' complex": ["O -1.916 1.467 1.923", "Si -1.511 1.094 0.421", "O -2.549 1.665 -0.687", "O -1.238 -0.471 0.099", "N 0.079 1.911 0.055", "Si 1.789 -1.669 1.753", "F 2.011 -3.323 2.042", "F 2.662 -1.307 3.085", "F 1.549 -0.010 1.472", "O -1.132 -0.148 3.815", "O 0.471 0.984 -2.659", "P 1.063 -0.477 -2.784", "O 2.346 -0.393 -1.891", "O 0.029 -1.452 -2.090", "O 1.334 -0.912 -4.170", "O -1.945 1.376 -3.434", "O 0.116 -1.825 1.918", "O 2.557 -1.778 0.269", "H -1.620 0.894 2.703", "H -3.200 2.349 -0.466", "H -0.786 -1.029 0.800", "H 0.085 2.920 0.251", "H -0.655 -0.815 3.273", "H -0.458 0.233 4.399", "H 0.343 1.777 -0.942", "H 2.377 -0.918 -1.022", "H -0.442 -1.094 -1.290", "H -2.324 1.551 -2.547", "H -2.087 2.190 -3.943", "H 0.832 1.472 0.613", "H -0.193 -2.732 2.068", "H -0.454 1.137 -3.068", "H 2.866 -2.666 0.033"], "saddle 8": ["O 1.046 -2.038 0.880", "Si -0.483 -1.693 1.257", "O -0.808 -0.131 1.535", "O -0.872 -2.607 2.546", "N -1.497 -2.252 -0.134", "Si -1.822 -1.214 -1.759", "F -2.417 -2.512 -2.541", "F -1.900 -0.149 -3.051", "F -0.191 -1.390 -2.024", "O 2.228 2.269 1.364", "O -0.715 1.029 -0.714", "P 0.357 1.762 -1.470", "O 1.056 2.914 -0.816", "O -0.266 2.285 -2.846", "O 1.504 0.711 -1.896", "O 0.494 1.676 3.137", "O -3.068 -0.501 -0.929", "O 2.861 -0.086 0.406", "H 1.725 -1.330 0.734", "H -0.767 0.450 0.703", "H -1.760 -2.557 2.931", "H -1.105 -3.150 -0.447", "H 1.743 2.604 0.516", "H 1.514 2.093 2.093", "H -0.052 0.997 2.671", "H -2.431 -2.491 0.223", "H -0.912 1.649 -3.213", "H 1.115 -0.157 -2.134", "H -0.117 2.394 3.365", "H -3.434 0.293 -1.344", "H 2.582 1.360 1.099", "H 3.787 -0.374 0.371", "H 2.605 0.147 -0.514"], "saddle 9": ["O -1.063 -2.314 3.071", "Si -0.672 -1.289 1.870", "O 0.881 -1.594 1.553", "O -1.075 0.214 2.302", "N -1.669 -1.767 0.439", "Si -1.720 -0.927 -1.325", "F -2.952 -1.975 -1.708", "F -1.771 -0.132 -2.779", "F -0.510 -1.967 -1.800", "O 2.650 1.608 1.423", "O -0.349 0.253 -0.775", "P -0.260 1.902 -0.667", "O 0.198 2.109 0.839", "O -1.677 2.392 -0.777", "O 0.765 2.384 -1.631", "O 1.840 -0.782 -0.946", "O -2.939 0.287 -0.695", "O 3.239 1.391 -1.251", "H -1.857 -2.157 3.605", "H 1.336 -1.345 0.723", "H -0.653 0.987 1.856", "H -1.434 -2.747 0.227", "H 1.186 1.923 1.054", "H 3.082 1.522 0.543", "H 0.687 -0.226 -0.923", "H -2.644 -1.836 0.762", "H -2.564 1.268 -0.675", "H 2.520 -0.062 -1.131", "H 1.878 -1.434 -1.665", "H -3.482 0.124 0.094", "H 2.672 0.715 1.805", "H 2.424 1.891 -1.517", "H 3.931 1.587 -1.901"], "intermediate 7": ["O -1.196 -2.359 3.043", "Si -0.684 -1.334 1.888", "O 0.868 -1.631 1.548", "O -1.037 0.180 2.335", "N -1.705 -1.817 0.486", "Si -1.742 -1.008 -1.288", "F -2.986 -2.039 -1.667", "F -1.786 -0.235 -2.755", "F -0.521 -2.036 -1.734", "O 2.676 1.857 1.354", "O -0.395 0.214 -0.736", "P -0.316 1.888 -0.647", "O 0.186 2.097 0.837", "O -1.747 2.332 -0.723", "O 0.671 2.355 -1.654", "O 1.878 -0.783 -0.855", "O -2.947 0.184 -0.586", "O 3.197 1.465 -1.291", "H -0.896 -2.252 3.958", "H 1.339 -1.315 0.745", "H -0.597 0.941 1.891", "H -1.523 -2.813 0.306", "H 1.196 1.997 1.025", "H 3.083 1.717 0.466", "H 0.579 -0.213 -0.864", "H -2.682 -1.801 0.806", "H -2.611 1.175 -0.623", "H 2.523 -0.052 -1.070", "H 1.963 -1.464 -1.541", "H -3.841 0.135 -0.968", "H 2.821 1.027 1.837", "H 2.357 1.911 -1.566", "H 3.873 1.678 -1.953"], "saddle 10": ["O -1.036 0.864 -1.340", "Si 0.303 1.695 -0.944", "O 0.051 3.301 -0.862", "O 1.494 1.391 -1.988", "N 0.801 1.332 0.740", "Si 1.397 -0.382 1.512", "F 1.884 -1.892 1.989", "F 1.878 0.420 2.871", "F 2.793 -0.148 0.643", "O 2.576 -1.139 -2.165", "O 0.827 -1.353 -0.299", "P -0.403 -2.339 -0.708", "O -0.978 -1.696 -2.027", "O -1.388 -2.107 0.458", "O 0.031 -3.725 -0.963", "O -3.057 0.277 0.233", "O -0.219 -0.710 2.027", "O -1.730 1.460 2.320", "H -1.839 0.790 -0.746", "H -0.285 3.786 -1.631", "H 1.888 0.501 -2.136", "H 0.049 1.685 1.354", "H -1.076 -0.706 -1.941", "H 3.519 -1.237 -1.957", "H 1.588 -1.367 -0.980", "H 1.593 1.958 0.940", "H -0.909 -1.475 1.272", "H -3.960 0.300 -0.119", "H -2.809 -0.666 0.300", "H -0.794 0.070 2.256", "H 2.412 -1.690 -2.948", "H -2.419 1.166 1.682", "H -2.182 1.635 3.158"]}, "run_times": ["search by a learned potential (OrbMol-v2) plus a model of solvation (33 atoms): 1,103 s on 32 vCPUs (AMD EPYC).", "convergence of saddles, with the descents to their ends, by B3LYP-D4 in C-PCM water, in PySCF, 14 runs (33 atoms): 679 to 2,189 s each on 16 vCPUs (AMD EPYC, Intel Xeon).", "relaxation of the lowest candidates by B3LYP-D4 in C-PCM water, in PySCF, 12 runs (33 atoms): 87 to 1,061 s each on 16 vCPUs (AMD EPYC).", "vibrations by B3LYP-D4 in C-PCM water, in PySCF, 20 runs (33 atoms): 1,159 to 2,389 s each on 32 vCPUs (AMD EPYC, Intel Xeon).", "def2-TZVPD single points in PySCF, in four functionals in SMD water, and in ωB97M-V also in C-PCM and a vacuum, 24 runs (33 atoms): 1,164 to 1,881 s each on 8 vCPUs (AMD EPYC, Intel Xeon).", "search by a learned potential (OrbMol-v2) plus a model of solvation, 3 runs (13 to 20 atoms): 114 to 636 s each on 16 vCPUs (AMD EPYC, Intel Xeon).", "relaxation of the lowest candidates by B3LYP-D4 in C-PCM water, in PySCF, 4 runs (3 to 13 atoms): 16 to 199 s each on 4 vCPUs (AMD EPYC).", "vibrations by B3LYP-D4 in C-PCM water, in PySCF, 3 runs (13 to 20 atoms): 171 to 352 s each on 16 vCPUs (AMD EPYC, Intel Xeon).", "relaxation of the lowest candidates by B3LYP-D4 in C-PCM water, in PySCF, 2 runs (20 atoms): 146 to 182 s each on 8 vCPUs (AMD EPYC).", "def2-TZVPD single points in PySCF, in four functionals in SMD water, and in ωB97M-V also in C-PCM and a vacuum, 6 runs (3 to 20 atoms): 18 to 464 s each on 4 vCPUs (AMD EPYC, Intel Xeon).", "search by a learned potential (OrbMol-v2) plus a model of solvation, 3 runs (3 to 10 atoms): 10 to 237 s each on 4 vCPUs (AMD EPYC).", "vibrations by B3LYP-D4 in C-PCM water, in PySCF, 3 runs (3 to 10 atoms): 7 to 106 s each on 4 vCPUs (AMD EPYC)."]}